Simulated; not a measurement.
{"formula": "C4H4Br2O2", "space_group": "Pbca", "property": "effective masses", "method": {"name": "r²SCAN+rVV10 without spin–orbit coupling or phonons, as the bare bands' conductivity masses, averaged over each edge's carriers at 300 K", "program": "The DFT code and BoltzTraP2 26.3.1"}, "notes": ["A carrier's mass is the harmonic mean over directions.", "The distance to the next band is the least at one k-point, among the states within 0.1 eV of the edge.", "A density-of-states mass gives the effective density of states at 300 K, and can lie under the conductivity mass where a band isn't parabolic."], "caution": "Some of these results are doubtful; see the notes after them.", "values": {"electron_mass_mₑ": 1.8, "electron_masses_by_direction_mₑ": {"along c": 0.9, "along a": 2.0, "along b": 19}, "electron_density_of_states_mass_mₑ": 2.4, "effective_density_of_conduction_states_at_300_K_per_cm3": 9.2e+19, "conduction_bottom_at": "Γ", "distance_to_the_next_conduction_band_eV": 0.0, "hole_mass_mₑ": 5.6, "hole_masses_by_direction_mₑ": {"along a": 4.7, "along b": 4.9, "along c": 8.2}, "hole_density_of_states_mass_mₑ": 4.3, "effective_density_of_valence_states_at_300_K_per_cm3": 2.2e+20, "valence_top_at": "Γ", "distance_to_the_next_valence_band_eV": 0.0}, "structure": {"cell": {"a": 5.365, "b": 17.079, "c": 6.691}, "sites": [["C", "8c", 0.0574, 0.1114, 0.4717], ["C", "8c", 0.1017, 0.0288, 0.5365], ["H", "8c", 0.0286, 0.1142, 0.3107], ["H", "8c", 0.1082, 0.6344, 0.9534], ["O", "8c", 0.2263, 0.5056, 0.6363], ["Br", "8c", 0.1658, 0.6796, 0.5364]], "relaxed_in": "r²SCAN+rVV10", "starting_structure": "a measured one from the Crystallography Open Database"}, "ground_state": {"method": "r²SCAN+rVV10", "program": "dft", "energy_above_hull_meV_per_atom": 279, "magnetic_order": "none"}, "notes_on_the_results": {"notes": ["The gap of these bands, 1.94 eV, is well under HSE06's with spin–orbit coupling, 3.27, so their edges may be other states than the real ones, or have other shapes.", "The remaining notes are on the crystal's structure and ground state.", "Its volume ends 8% smaller than in the measured structure from which it began. The calculation leaves out thermal and zero-point expansion.", "In our tests on crystals of molecules, so narrow a gap in r²SCAN+rVV10 was typically 25 to 40% narrower than HSE06's, which may itself be too narrow."], "on_the_method": {"known_error": "We have no test on crystals of molecules or on bands as narrow as its holes', whose masses depend strongly on the functional, and whose real carriers often hop as small polarons."}}, "run_times": {"this_property": ["r²SCAN+rVV10 single point with band energies, 5 runs (48 atoms, 18 k-points): from 10 s (bands at 27 k-points) to 63 s (bands at 320 k-points) on 16 vCPUs, summing to 2.5 min.", "BoltzTraP2, band interpolation and Boltzmann transport (48 atoms, 6 bands, 241 irreducible k-points): 3 s on 4 vCPUs (Intel Xeon).", "Together these used 40 vCPU-minutes."]}}